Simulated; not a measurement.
{"formula": "AgP2", "space_group": "P2_1/c", "property": "dielectric response", "method": {"name": "r²SCAN perturbation theory, at 0 K", "program": "dft", "known_error": "In our tests against measurements, in r²SCAN, electronic permittivities over 5, in transition metals' compounds, were typically 16% too high (12 crystals), and static ones under 20 in those compounds were 13% off (10, mostly measured at room temperature)."}, "notes": ["In our tests on crystals that have gaps under 1.5 eV and no Pb or Bi, the electronic permittivity was up to 40% off.", "The indices and the reflectance, at normal incidence, hold well below the gap and above the vibrations, and the polarisability is by Clausius and Mossotti's relation. A single permittivity is a mean over directions, and the single index and the reflectance follow from the mean electronic permittivity. The principal indices are listed lowest first, and the birefringence is their spread.", "Tensors have x along a and y in the plane of a and b, and a Born tensor is that of the atom at its site's listed position, with a row for each direction of the field. An element's sites are numbered in the structure's order.", "The listed frequencies are harmonic, at Γ and transverse, with each degenerate set given once. Stability away from Γ wasn't calculated."], "structure": {"cell": {"a": 6.21, "b": 5.085, "c": 7.842, "beta": 113.32}, "sites": [["Ag", "4e", 0.1421, 0.0495, 0.4018], ["P", "4e", 0.2761, 0.7297, 0.7001], ["P", "4e", 0.4114, 0.094, 0.0844]], "relaxed_in": "r²SCAN", "starting_structure": "a measured one from the Crystallography Open Database"}, "values": {"static_permittivity": 13.5, "electronic_permittivity": 12.6, "ionic_permittivity": 0.92, "refractive_index": 3.55, "principal_refractive_indices": [3.432, 3.544, 3.667], "birefringence": 0.235, "reflectance_below_the_gap": 0.314, "electronic_polarisability_Å3_per_formula_unit": 10.8, "static_permittivity_tensor": [[12.6, 0, -0.1], [0, 14.7, 0], [-0.1, 0, 13.3]], "electronic_permittivity_tensor": [[11.8, 0, -0.2], [0, 13.4, 0], [-0.2, 0, 12.5]], "born_charges_e": [{"site": "Ag", "mean": 0.65, "tensor": [[0.71, -0.12, 0.21], [-0.38, 0.64, -0.18], [0.06, -0.09, 0.59]]}, {"site": "P1", "mean": -0.89, "tensor": [[-0.74, 0.08, 0.22], [-0.28, -1.12, -0.16], [0.34, 0.03, -0.8]]}, {"site": "P2", "mean": 0.24, "tensor": [[0.03, 0.47, -0.43], [0.4, 0.48, -0.1], [-0.4, -0.18, 0.21]]}], "infrared_active_frequencies_cm-1": [57, 65, 70, 117, 121, 140, 199, 242, 267, 270, 283, 389, 431, 434, 452], "permittivity_that_each_adds": [0.11, 0.14, 0.08, 0.07, 0.04, 0.2, 0.0, 0.04, 0.07, 0.02, 0.04, 0.0, 0.05, 0.06, 0.0], "other_optical_frequencies_cm-1": [53, 59, 78, 82, 109, 121, 173, 200, 242, 255, 279, 287, 398, 424, 428, 435, 442, 473], "highest_polar_longitudinal_frequency_cm-1": 452}, "ground_state": {"method": "r²SCAN", "program": "dft", "energy_above_hull_meV_per_atom": 0, "magnetic_order": "none"}, "notes_on_the_results": {"notes": ["Of the 0.92 that the ions add to the mean permittivity, 0.20 comes from the vibration at 140 cm⁻¹ (kinetic energy 62% P and 38% Ag), 0.14 from that at 65 cm⁻¹ (93% Ag) and 0.11 from that at 57 cm⁻¹ (87% Ag and 13% P). The polar vibrations' mean frequency, weighted by what each adds and taken over inverse squares, is 94 cm⁻¹.", "The lowest optical vibration's kinetic energy is 97% Ag, and the highest one's 100% P.", "The structure's symmetry forbids piezoelectricity.", "The remaining notes are on the crystal's structure and ground state.", "At its size, the gap in r²SCAN is typically 20 to 40% too narrow, by our tests, and can be under half the real one."]}, "run_times": {"this_property": ["r²SCAN DFPT Γ-point phonons, permittivity and Born charges with their ground state (12 atoms, 96 k-points, 576-point k-mesh for the field's response in a reduced basis): 5.4 min on 16 vCPUs (AMD EPYC)."]}}